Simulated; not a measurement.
{"material": "amorphous SiO₂/largely crystalline HfO₂ with an oxide layer of 75% Al and 25% Nb", "family": "dipole layers between amorphous silica and largely crystalline hafnia", "design": {"dopant": "Nb", "codopant": "Al", "share": 75}, "added_cations_1e14_per_cm2": {"Al": 5.44, "Nb": 1.81}, "method": "Learned potentials made this structure. NEP89 quenched the two films, and PET-MAD relaxed them, and then, with every mass set to 25 u, melted the middle of the stack at 5000 K, held it at 3200 K for 4.5 ps, cooled it to 1400 K in 9 ps and then to 100 K, and relaxed it. r²SCAN at 500 eV (PAW, Γ point, dipole correction) then relaxed it for up to 12 steps, towards 0.12 eV/Å. Atoms tagged 0 stayed where the potentials put them, and those tagged 2 moved as one body. The undoped stacks' and crystalline oxides' values were calculated beforehand in the DFT code, with the same PAW files. A threshold shift is the vacuum step of a blank, which is the same stack with a layer of HfO₂, less this stack's.", "check_against_measurements": "This method missed its check: for six elements, differences between mean shifts were 0.32 V off, where 0.25 was allowed and predicting no change gives 0.44. That supports a large change's direction, and not its size. The other quantities are unchecked. Measured with Al alone, in other stacks: +40 mV for each 10¹⁴/cm² (Suarez-Segovia et al., IEEE Electron Device Letters), and +0.12 V for 0.56 nm of its oxide (Zheng et al., IEEE Transactions on Electron Devices, 2022). No measured shift was compared for Nb.", "limits": "There is no silicon channel, gate metal or fixed charge, and the layer was put at the interface by hand. The potentials have no explicit long-range electrostatics. PET-MAD's energies favour large dipoles more than r²SCAN's do, so it probably exaggerates differences between layers. The slab's free faces can set its gap. The melt's height is fixed by an assumed volume for each oxide, which the added thickness mostly repeats.", "note": "This is one small glass. Its step scatters from glass to glass by 0.6 to 1.2 V, depending on the layer, so only the mean of many is a prediction. A state's shares are as the DFT code divides it among the atoms, and another division would give other shares.", "zero_of_the_shifts": "The blank only adds HfO₂ to HfO₂, which should shift nothing, yet its vacuum step lies 0.26 ± 0.05 V from that of the stack with no layer, for an unknown cause. So the zero of these shifts is unsure by about that much, and those from the blank were mostly more negative than the measured ones.", "threshold_shift_of_all_cells_V": {"mean": 0.291, "standard_error": 0.074, "cells": 128, "mean_from_the_stack_with_no_layer": 0.556}, "r2SCAN": {"vacuum_step_hafnia_less_silica_eV": -1.863, "slab_gap_eV": 3.18, "highest_filled_state_shares": {"O": 0.95, "Si": 0.02, "Hf": 0.0, "Nb": 0.0, "Al": 0.02}, "lowest_empty_state_shares": {"O": 0.32, "Si": 0.0, "Hf": 0.04, "Nb": 0.63, "Al": 0.0}, "threshold_shift_V": 0.223, "largest_force_left_eV_per_angstrom": 0.056, "dopants": {"Al": {"effective_coordination_number": 4.01, "oxygen_bond_angstrom": 1.779, "share_of_its_oxygens_on_Si": 0.5, "share_of_its_oxygens_on_Hf": 0.45}, "Nb": {"effective_coordination_number": 4.15, "oxygen_bond_angstrom": 1.874, "share_of_its_oxygens_on_Si": 0.25, "share_of_its_oxygens_on_Hf": 0.38}}, "Si_O_Si_bridges": 40, "oxygens_on_one_Si": 16, "O_O_bonds": 0}, "HSE06_on_that_structure": {"vacuum_step_hafnia_less_silica_eV": -2.006, "slab_gap_eV": 4.362}, "structure_from_the_learned_potentials": {"cell_angstrom": [10.5, 10.5, 29.0], "elements": "O O Si O Si O Si O O O O Si O Si O O Si O O O O O O Si O O O O Si O O O Si Si Si O O Si O O Si O Si O O Si Si O O Si O Si Si O Si Si O O O O O O O O O O O Si O O Si Si O O Hf Hf O O O Hf Hf O O O O Hf Hf O Hf O Hf Hf O O O O O O O Hf Hf O O O O O O O O O Hf Hf O O O Hf Hf O O Hf O Hf O O O O Hf O Hf Hf O Hf Hf O O O O O Hf O Hf O O O O O Nb Al O O O O Al O Al O O Al O O Al Al O O O Nb", "tags": "0000110011101101010100000011000010000101101100111010111101000110010010101112212211121221222121112122111121111221121212222122211122211222121212211111111111111111111111", "positions_angstrom": [[2.664, 7.051, 7.561], [5.564, 3.476, 8.033], [6.219, 0.589, 7.063], [2.446, 10.055, 8.973], [1.498, 5.184, 12.825], [6.222, 9.503, 9.964], [6.163, 3.412, 6.532], [1.375, 8.033, 5.528], [1.141, 5.875, 11.386], [6.871, 6.914, 10.167], [9.649, 7.15, 12.328], [8.824, 4.387, 7.35], [9.574, 3.957, 12.118], [5.52, 2.842, 11.404], [7.292, 1.156, 8.175], [0.51, 5.637, 14.006], [5.41, 6.345, 6.039], [4.265, 7.382, 9.747], [6.736, 7.254, 5.729], [0.03, 0.009, 9.876], [0.376, 8.959, 7.78], [8.032, 5.595, 8.03], [9.531, 3.603, 8.59], [0.558, 3.048, 8.612], [3.46, 4.846, 8.611], [6.916, 9.828, 6.328], [5.002, 5.916, 17.053], [5.729, 1.459, 10.528], [0.179, 8.973, 6.182], [4.008, 6.889, 5.345], [3.392, 2.081, 8.633], [5.607, 4.732, 5.715], [0.338, 3.022, 11.678], [7.649, 8.38, 6.52], [3.836, 6.4, 8.488], [9.908, 4.815, 6.21], [5.872, 1.86, 6.066], [7.629, 0.817, 14.662], [5.21, 6.528, 7.637], [1.0, 8.192, 10.314], [9.629, 0.352, 11.159], [7.77, 8.082, 8.13], [5.676, 8.001, 10.359], [9.5, 6.694, 9.787], [9.162, 8.438, 5.882], [3.307, 0.58, 8.01], [8.061, 6.806, 9.073], [9.406, 9.62, 12.095], [10.409, 1.508, 11.985], [0.934, 4.253, 6.104], [1.556, 3.561, 12.625], [4.21, 3.451, 8.896], [6.854, 0.575, 9.771], [4.729, 2.73, 12.805], [0.975, 9.406, 9.219], [4.433, 2.795, 16.484], [0.987, 2.714, 5.482], [4.502, 3.67, 10.455], [1.383, 4.032, 7.634], [1.86, 5.415, 5.471], [4.829, 0.07, 7.759], [0.949, 3.064, 10.163], [8.216, 0.829, 10.562], [2.594, 0.757, 6.555], [7.766, 3.491, 6.551], [7.8, 1.743, 13.378], [0.278, 0.039, 5.675], [2.464, 6.873, 5.941], [9.726, 7.502, 17.48], [0.528, 1.597, 7.864], [0.064, 7.026, 10.959], [1.073, 1.298, 6.334], [8.253, 9.772, 14.596], [10.362, 0.076, 20.033], [5.118, 5.121, 19.012], [2.515, 8.691, 23.235], [1.044, 8.694, 21.841], [3.507, 3.257, 15.27], [9.015, 8.702, 21.634], [2.517, 1.689, 23.234], [3.007, 9.194, 19.609], [7.752, 9.978, 19.673], [3.991, 3.415, 17.945], [1.369, 10.442, 23.655], [4.998, 10.224, 19.948], [2.516, 5.187, 23.232], [10.433, 3.44, 22.119], [1.315, 8.674, 18.951], [7.77, 5.192, 23.219], [3.814, 6.939, 23.604], [5.179, 6.941, 22.129], [0.812, 1.609, 19.128], [3.813, 10.44, 23.61], [4.96, 3.45, 20.139], [5.257, 5.412, 14.094], [7.92, 7.558, 19.282], [9.016, 1.691, 21.637], [3.095, 5.408, 13.184], [1.048, 5.189, 21.836], [5.177, 10.441, 22.131], [8.674, 5.879, 18.412], [2.636, 0.649, 19.329], [9.227, 2.013, 18.597], [0.733, 1.391, 17.227], [3.761, 8.695, 21.649], [2.708, 7.956, 13.296], [4.076, 8.58, 17.962], [10.366, 4.887, 18.087], [0.915, 3.415, 20.026], [6.291, 8.692, 21.835], [5.18, 3.44, 22.128], [6.548, 5.098, 15.618], [7.023, 4.802, 18.763], [6.293, 1.689, 21.842], [5.343, 7.861, 11.995], [10.434, 6.941, 22.117], [6.266, 8.669, 19.146], [9.066, 6.944, 23.587], [6.623, 10.439, 23.653], [7.768, 8.692, 23.22], [9.019, 5.193, 21.634], [9.734, 8.76, 19.159], [1.369, 3.441, 23.655], [9.064, 10.444, 23.597], [3.765, 1.688, 21.648], [2.361, 7.106, 16.119], [8.386, 8.337, 16.256], [10.361, 6.775, 19.99], [7.771, 1.69, 23.225], [10.431, 10.444, 22.122], [3.813, 3.436, 23.604], [4.459, 1.752, 19.205], [7.882, 1.38, 19.822], [6.293, 5.192, 21.834], [6.624, 3.444, 23.65], [1.372, 6.938, 23.65], [5.265, 7.014, 19.919], [9.064, 3.443, 23.59], [4.921, 9.909, 16.105], [3.765, 5.187, 21.648], [1.159, 5.319, 19.428], [1.047, 1.692, 21.84], [6.625, 6.943, 23.648], [6.348, 1.73, 18.759], [9.245, 9.88, 17.417], [8.533, 7.317, 14.461], [1.919, 8.459, 14.945], [9.303, 5.898, 13.664], [2.95, 9.868, 15.476], [2.934, 5.988, 18.743], [6.044, 0.445, 14.957], [4.94, 8.093, 14.855], [9.513, 1.099, 17.041], [5.943, 3.334, 16.136], [8.046, 3.371, 12.828], [0.157, 8.826, 14.655], [6.872, 3.66, 11.609], [4.011, 3.939, 13.762], [8.371, 1.562, 15.878], [7.714, 6.316, 16.66], [9.254, 8.669, 13.484], [3.562, 6.907, 17.361], [6.54, 8.974, 17.111], [4.392, 1.2, 17.014], [8.024, 4.684, 14.13], [4.426, 7.102, 13.426]]}, "structure_after_r2SCAN": {"cell_angstrom": [10.5, 10.5, 29.0], "elements": "O O Si O Si O Si O O O O Si O Si O O Si O O O O O O Si O O O O Si O O O Si Si Si O O Si O O Si O Si O O Si Si O O Si O Si Si O Si Si O O O O O O O O O O O Si O O Si Si O O Hf Hf O O O Hf Hf O O O O Hf Hf O Hf O Hf Hf O O O O O O O Hf Hf O O O O O O O O O Hf Hf O O O Hf Hf O O Hf O Hf O O O O Hf O Hf Hf O Hf Hf O O O O O Hf O Hf O O O O O Nb Al O O O O Al O Al O O Al O O Al Al O O O Nb", "tags": "0000110011101101010100000011000010000101101100111010111101000110010010101112212211121221222121112122111121111221121212222122211122211222121212211111111111111111111111", "positions_angstrom": [[2.664, 7.051, 7.561], [5.564, 3.476, 8.033], [6.219, 0.589, 7.063], [2.446, 10.055, 8.973], [1.687, 5.142, 12.768], [6.265, 9.49, 9.954], [6.163, 3.412, 6.532], [1.375, 8.033, 5.528], [1.309, 5.836, 11.326], [6.943, 6.898, 10.167], [9.844, 7.125, 12.287], [8.824, 4.387, 7.35], [9.682, 3.96, 12.084], [5.587, 2.826, 11.387], [7.292, 1.156, 8.175], [0.707, 5.604, 13.951], [5.41, 6.345, 6.039], [4.312, 7.369, 9.751], [6.736, 7.254, 5.729], [0.038, -0.025, 9.864], [0.376, 8.959, 7.78], [8.032, 5.595, 8.03], [9.531, 3.603, 8.59], [0.558, 3.048, 8.612], [3.46, 4.846, 8.611], [6.916, 9.828, 6.328], [5.344, 5.863, 17.03], [5.769, 1.442, 10.52], [0.179, 8.973, 6.182], [4.008, 6.889, 5.345], [3.392, 2.081, 8.633], [5.607, 4.732, 5.715], [0.429, 2.996, 11.662], [7.649, 8.38, 6.52], [3.836, 6.4, 8.488], [9.908, 4.815, 6.21], [5.872, 1.86, 6.066], [7.952, 0.805, 14.692], [5.21, 6.528, 7.637], [1.097, 8.163, 10.274], [9.662, 0.34, 11.15], [7.77, 8.082, 8.13], [5.739, 7.98, 10.337], [9.582, 6.675, 9.751], [9.162, 8.438, 5.882], [3.307, 0.58, 8.01], [8.122, 6.807, 9.063], [9.443, 9.597, 12.072], [10.48, 1.486, 11.96], [0.934, 4.253, 6.104], [1.671, 3.519, 12.577], [4.21, 3.451, 8.896], [6.891, 0.563, 9.762], [4.837, 2.697, 12.807], [0.995, 9.39, 9.205], [4.736, 2.734, 16.493], [0.987, 2.714, 5.482], [4.558, 3.658, 10.451], [1.383, 4.032, 7.634], [1.86, 5.415, 5.471], [4.829, 0.07, 7.759], [1.0, 3.052, 10.142], [8.248, 0.828, 10.562], [2.594, 0.757, 6.555], [7.766, 3.491, 6.551], [8.013, 1.749, 13.407], [0.278, 0.039, 5.675], [2.464, 6.873, 5.941], [10.129, 7.422, 17.424], [0.528, 1.597, 7.864], [0.198, 6.969, 10.898], [1.073, 1.298, 6.334], [8.575, 9.764, 14.614], [10.839, -0.026, 19.997], [5.486, 5.043, 19.005], [3.03, 8.592, 23.194], [1.56, 8.595, 21.801], [3.758, 3.217, 15.33], [9.53, 8.603, 21.594], [3.032, 1.59, 23.194], [3.438, 9.1, 19.586], [8.223, 9.882, 19.664], [4.352, 3.345, 17.979], [1.884, 10.343, 23.615], [5.459, 10.123, 19.916], [3.031, 5.088, 23.192], [10.948, 3.341, 22.079], [1.765, 8.603, 18.877], [8.285, 5.093, 23.178], [4.329, 6.841, 23.564], [5.694, 6.842, 22.088], [1.265, 1.501, 19.065], [4.328, 10.341, 23.569], [5.482, 3.35, 20.102], [5.452, 5.348, 14.131], [8.371, 7.463, 19.251], [9.531, 1.592, 21.596], [3.281, 5.348, 13.165], [1.563, 5.091, 21.796], [5.692, 10.342, 22.091], [9.066, 5.805, 18.309], [3.092, 0.556, 19.325], [9.674, 1.906, 18.57], [1.165, 1.284, 17.174], [4.277, 8.596, 21.608], [2.936, 7.914, 13.322], [4.472, 8.514, 17.92], [10.763, 4.8, 18.024], [1.314, 3.311, 19.979], [6.806, 8.593, 21.795], [5.695, 3.341, 22.088], [6.798, 5.07, 15.639], [7.381, 4.762, 18.648], [6.808, 1.59, 21.802], [5.47, 7.831, 11.984], [10.95, 6.842, 22.077], [6.723, 8.584, 19.124], [9.581, 6.845, 23.546], [7.138, 10.34, 23.613], [8.283, 8.594, 23.18], [9.534, 5.094, 21.593], [10.185, 8.668, 19.106], [1.884, 3.342, 23.615], [9.58, 10.345, 23.557], [4.28, 1.589, 21.608], [2.696, 7.057, 16.112], [8.762, 8.294, 16.224], [10.848, 6.7, 19.955], [8.286, 1.591, 23.184], [10.946, 10.345, 22.081], [4.328, 3.338, 23.564], [4.923, 1.655, 19.189], [8.336, 1.281, 19.8], [6.808, 5.093, 21.794], [7.139, 3.346, 23.609], [1.887, 6.84, 23.61], [5.712, 6.937, 19.89], [9.579, 3.344, 23.55], [5.248, 9.83, 16.114], [4.28, 5.088, 21.608], [1.554, 5.213, 19.36], [1.562, 1.593, 21.799], [7.14, 6.844, 23.608], [6.804, 1.59, 18.72], [9.664, 9.815, 17.384], [8.784, 7.293, 14.423], [2.196, 8.433, 14.976], [9.5, 5.858, 13.605], [3.274, 9.823, 15.469], [3.334, 5.94, 18.743], [6.382, 0.408, 15.026], [5.225, 8.034, 14.841], [9.936, 1.03, 16.99], [6.235, 3.275, 16.104], [8.16, 3.367, 12.803], [0.428, 8.784, 14.627], [6.956, 3.62, 11.603], [4.226, 3.922, 13.816], [8.769, 1.538, 15.868], [8.082, 6.264, 16.601], [9.5, 8.642, 13.457], [3.914, 6.858, 17.338], [6.929, 8.909, 17.098], [4.738, 1.142, 17.03], [8.198, 4.684, 14.088], [4.638, 7.044, 13.433]]}, "run_times": ["melt and quench of 2 cells with the learned potential PET-MAD, 64 runs (166 atoms): 2,433 to 7,485 s each on 4 vCPUs (AMD EPYC, Intel Xeon).", "r²SCAN relaxation, 128 runs (166 atoms): 93 to 1,123 s each on 16 vCPUs (AMD EPYC, Intel Xeon).", "HSE06 single point, 4 runs (166 atoms): 483 to 681 s each on 16 vCPUs (AMD EPYC)."]}